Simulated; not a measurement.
{"formula": "Cs2SiOSe2", "space_group": "C2/m", "property": "relaxed structure and formation energy", "method": {"name": "r²SCAN+rVV10", "program": "dft"}, "notes": ["A learned potential took the relaxation's first steps, and DFT finished it. No distortion of lower symmetry was looked for, except any that an order of spins or orbitals brings, so the crystal may be unstable against one.", "The hull is built from a list of measured and predicted phases of these elements, in the same method. Most of those were relaxed by a learned potential and then loosely by DFT, which in a few left the potential's cell as it was.", "A label such as Cs1 counts that element's sites, in the structure's order.", "Our list of phases has no other structure of this formula, so none was compared.", "The gap in r²SCAN+rVV10 is typically 20 to 30% too narrow, by our tests."], "values": {"formation_energy_eV_per_atom": -1.675, "energy_above_hull_meV_per_atom": 70, "cohesive_energy_eV_per_atom": 4.11, "band_gap_eV": 3.32, "gap_is_direct": true, "least_direct_gap_eV": 3.32, "density_g_per_cm3": 3.97, "volume_Å3_per_atom": 32.6, "magnetic_order": "none", "dimensions_of_bonding": 3, "is_polar": false, "nearest_neighbours_Å": {"Si–O": 1.71, "Si–Se": 2.21, "Cs–Se": 3.55, "Cs–O": 3.56}, "neighbours": {"Cs1": "2 O at 3.56 Å and 5 Se (1 at 3.58, 1 at 3.60 and 3 at 3.61 Å)", "Cs2": "5 Se at 3.55 to 3.65 Å and 2 O at 3.99 Å [2 more O at 4.71 Å]", "Si": "2 O at 1.71 Å (89° apart) and 2 Se at 2.21 and 2.22 Å [SiO₂Se₂ tetrahedron, angles 89 to 115°]", "O": "2 Si at 1.71 Å (91° apart) and 4 Cs (2 at 3.56 and 2 at 3.99 Å)", "Se1": "1 Si at 2.22 Å and 5 Cs (1 at 3.58, 3 at 3.60 and 1 at 3.65 Å)", "Se2": "1 Si at 2.21 Å and 5 Cs (1 at 3.55, 1 at 3.58 and 3 at 3.61 Å)"}, "shortest_distances_of_other_pairs_Å": {"Si–Si": 2.44}, "lowest_mixture_of_other_formulas": [{"formula": "Cs4SiSe4", "space_group": "P-43n", "share_of_atoms": 0.75, "formation_energy_eV_per_atom": -1.307, "structure_is_from": "the Materials Project"}, {"formula": "SiO2", "space_group": "P3_221", "share_of_atoms": 0.25, "formation_energy_eV_per_atom": -3.055, "structure_is_from": "the Materials Project"}], "energy_above_that_mixture_meV_per_atom": 70}, "structure": {"cell": {"a": 14.35, "b": 7.148, "c": 10.098, "beta": 130.94}, "sites": [["Cs", "4i", 0.0656, 0, 0.3138], ["Cs", "4i", 0.2862, 0, 0.1893], ["Si", "4i", 0.4037, 0, 0.8479], ["O", "4g", 0, 0.3332, 0], ["Se", "4i", 0.2197, 0, 0.7732], ["Se", "4i", 0.3989, 0, 0.6242]], "relaxed_in": "r²SCAN+rVV10", "before_relaxation": {"source": "a calculated one from the Open Quantum Materials Database", "space_group": "C2/m", "cell": {"a": 14.399, "b": 7.255, "c": 10.205, "beta": 128.71}, "sites": [["Cs", "4i", 0.0743, 0, 0.34], ["Cs", "4i", 0.2954, 0, 0.1952], ["Si", "4i", 0.4065, 0, 0.8549], ["O", "4g", 0, 0.3342, 0], ["Se", "4i", 0.2256, 0, 0.7887], ["Se", "4i", 0.3991, 0, 0.6292]]}}, "notes_on_the_results": {"notes": ["Through its 2 O and 2 Se, Si shares an edge with 1 Si. That count leaves out Cs.", "The formation energy is relative to bcc Cs, diamond Si, O₂ molecules and trigonal Se.", "No moments survive from a start with parallel spins.", "The band gap is direct, at Γ."], "on_the_method": {"known_error": "On compounds with a large volume per atom in our tests, it missed measured formation enthalpies by 0.06 eV per atom and volumes by 1.7% on average. Its competing phases and elements may have used any of our builds. Put on one zero, their energies agreed within 0.13 meV per atom in nine of ten, but about one magnetic run in fifty ended in another state."}}, "run_times": {"relaxation_and_ground_state": ["The learned potential PET-MAD, first guess at the structure, which DFT may not use (12 atoms): 15 s on 4 vCPUs (AMD EPYC).", "r²SCAN+rVV10 single point (12 atoms, 24 k-points, spin-polarised): 21 s on 4 vCPUs (Intel Xeon).", "r²SCAN+rVV10 single point (12 atoms, 108 k-points): 19 s on 16 vCPUs (Intel Xeon).", "r²SCAN+rVV10 relaxation (12 atoms, 24 k-points, 6 steps): 13 s on 16 vCPUs (Intel Xeon).", "r²SCAN+rVV10 single point with band energies (12 atoms, 36 k-points, bands at 61 k-points): 9 s on 16 vCPUs (Intel Xeon).", "r²SCAN+rVV10 single point with band energies (12 atoms, 36 k-points, bands at 5 k-points): 17 s on 4 vCPUs (Intel Xeon).", "Together these used 14 vCPU-minutes."]}}